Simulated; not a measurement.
{"formula": "Cs2ThUS6", "space_group": "Fm-3m", "property": "refractive index and optical absorption", "method": {"name": "r²SCAN with spin–orbit coupling, by independent particles, with the shift that would give HSE06's gap without the coupling, and without excitons, local fields or phonons", "program": "dft", "known_error": "In our tests it missed 15 measured gaps of compounds of Tl, Pb or Bi by 0.4 eV on average, mostly too low, and eight refractive indices were 4% too high."}, "notes": ["Each transition is smeared by 0.1 eV, which limits how well an onset is placed.", "The remaining notes are on the crystal's structure and ground state.", "With spin–orbit coupling a gap in r²SCAN+rVV10 is usually too narrow, so it needn't be nearer the real one than the gap without."], "caution": "Some of these results are doubtful; see the notes after them.", "structure": {"cell": {"a": 10.601}, "sites": [["Cs", "8c", 0.25, 0.25, 0.25], ["Th", "4a", 0, 0, 0], ["U", "4b", 0.5, 0.5, 0.5], ["S", "24e", 0.2598, 0, 0]], "relaxed_in": "r²SCAN+rVV10", "starting_structure": "a calculated one from the Alexandria database"}, "values": {"refractive_index_at_long_wavelengths": 2.59, "electronic_permittivity": 6.72, "refractive_index_at_589_nm": 3.36, "abbe_number": null, "onset_of_direct_absorption_at_1_per_μm_eV": 1.61, "onset_above_band_gap_eV": 0.28, "onset_of_direct_absorption_at_10_per_μm_eV": 2.09, "direct_absorption_at_589_nm_per_μm": 11, "efficiency_of_an_ideal_solar_cell_0.5_μm_thick_by_direct_absorption_percent": 23.7}, "ground_state": {"method": "r²SCAN+rVV10", "program": "dft", "energy_above_hull_meV_per_atom": 33, "magnetic_order": "none"}, "notes_on_the_results": {"notes": ["Every transition is moved up by 1.04 eV, which without the coupling would make the least direct gap 1.79 eV, as in HSE06. The coupling narrows r²SCAN's least direct gap by 0.18 eV, to 0.56 eV, which the shift makes 1.61 eV. It narrows r²SCAN's band gap by 0.22 eV, and the same change turns the 1.55 eV in HSE06 into 1.33 eV.", "The absorption at 589 nm is rough: near that height above the edge, a sum on this k-mesh without the coupling is up to 20% off the converged absorption. The absorption that is given below without the coupling is the converged one.", "Up to 9 eV, the mean ε₂, smoothed by 0.1 eV, has peaks of 5.7 at 2.3 eV, 5.0 at 3.1 eV, 7.1 at 5.3 eV and 5.1 at 8.4 eV.", "Light of 589 nm lies above the direct gap, so the index there is the real part of a complex one, which we haven't tested and which can change fast with the wavelength. The index doesn't rise from 656 nm to 486, where it is 2.97 and 2.55, so it has no Abbe number.", "Sunlight (AM1.5G) offers 35.3 mA/cm² above the band gap of 1.33 eV, of which a film 500 nm thick on a mirror, with no reflection at its front, absorbs 25.2 by direct transitions. With only the radiative loss of a perfect absorber with that gap, a film's efficiency would be 23.7%. That is as uncertain as the absorption near the edge.", "Without the coupling, by the same functional and shift, absorption would reach 1 per μm at 2.00 eV, which is 0.45 eV above its band gap of 1.55 eV; at 589 nm the absorption would be 3.6 per μm and the index 3.70; a film's efficiency would be 17.0%.", "With an empty 5f shell, the real absorption can begin far under HSE06's gap. UO₃'s begins about 1 eV under it (Wei et al., Chem. Sci. 16, 6744, 2025), and uranyl salts absorb from 2.5 eV (Skrodzki et al., Sci. Rep. 8, 11629, 2018), though our HSE06 gives UO₂F₂ a gap of 5.0 eV. The shift exceeds the unshifted direct gap with the coupling, so the strength of the absorption near the edge is uncertain. r²SCAN misplaces the f levels of uranium, so the transitions from or to them are unreliable.", "The remaining notes are on the crystal's structure and ground state.", "At its size, the gap in r²SCAN+rVV10 is typically 20 to 40% too narrow, by our tests, and can be under half the real one."]}, "run_times": {"this_property": ["r²SCAN single point, 2 runs (10 atoms): 4 s (5×5×5 k-mesh) and 5 s (3×3×3 k-mesh) on 4 vCPUs.", "r²SCAN single point with band energies, 2 runs (10 atoms, 5×5×5 k-mesh): 6 s (bands at 2 k-points) and 10 s (bands at 32 k-points) on 4 vCPUs (Intel Xeon).", "HSE06 single point (10 atoms, 4×4×4 k-mesh): 24 s on 16 vCPUs (AMD EPYC).", "r²SCAN+SOC single point with band energies (10 atoms, 4×4×4 k-mesh, with a search for the band edges over many further k-points): 8 s on 16 vCPUs (Intel Xeon).", "r²SCAN+SOC ground state and band symmetries (10 atoms, 4×4×4 k-mesh): 32 s on 16 vCPUs (Intel Xeon).", "r²SCAN+SOC single point with independent-particle optics (10 atoms, 5×5×5 k-mesh, 25×25×25 k-mesh for the optics, 154 empty bands): 12 min on 32 vCPUs (AMD EPYC).", "r²SCAN single point with independent-particle optics (10 atoms, 5×5×5 k-mesh, 25×25×25 k-mesh for the optics, 117 bands): 61 s on 16 vCPUs (Intel Xeon).", "r²SCAN single point with independent-particle optics (10 atoms, 5×5×5 k-mesh, 117 bands, k·p interpolation between the k-points): 32 s on 4 vCPUs (Intel Xeon).", "Together these used 6.9 vCPU-hours."]}}